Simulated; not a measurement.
{"formula": "RuIrO4", "space_group": "Cmmm", "property": "magnetic ordering temperature, exchange couplings and magnons", "method": {"name": "r²SCAN linear response, with a classical Monte Carlo", "program": "The DFT code and UppASD 6.0.2"}, "notes": ["These values belong to the calculated collinear order, which may well not be the real one, and another order would have others.", "The spins are turned slightly, with all the electrons free to relax, and the energy is mapped on E = −Σ J e·e over pairs of unit vectors, so a positive J favours parallel spins.", "The model leaves out anisotropy, which can hold a collinear order against a small gain.", "The Curie–Weiss temperature is much rougher than an ordering temperature, and can have the wrong sign where couplings compete.", "A coupling's neighbours are the number of such pairs that an atom of its first site has, on average.", "The values leave out spin–orbit coupling.", "The remaining notes are on the crystal's structure and ground state.", "Without a U, r²SCAN can turn an insulating oxide or halide with moments into a metal.", "The magnetic orders were compared without spin–orbit coupling, which is strong on Ru, and can change which is lowest.", "r²SCAN can give a metal moments that are too large, or that the real one lacks, and can choose the wrong order."], "caution": "Some of these results are doubtful; see the notes after them.", "values": {"neel_temperature_K": null, "mean_field_temperature_K": null, "curie_weiss_temperature_K": 130, "model_keeps_the_order": false, "magnon_bandwidth_meV": null, "mean_spins_by_hirshfeld_partitioning_μB": {"Ru": 0.67}, "chief_couplings": [{"pair": "Ru–Ru", "distance_Å": 3.14, "neighbours": 2, "spins": "opposed", "J_meV": -19.2}, {"pair": "Ru–Ru", "distance_Å": 4.49, "neighbours": 4, "spins": "half opposed", "J_meV": 5.2}, {"pair": "Ru–Ru", "distance_Å": 5.47, "neighbours": 8, "spins": "half opposed", "J_meV": 2.9}, {"pair": "Ru–Ru", "distance_Å": 6.27, "neighbours": 2, "spins": "parallel", "J_meV": 2.7}, {"pair": "Ru–Ru", "distance_Å": 6.35, "neighbours": 2, "spins": "opposed", "J_meV": 3.9}, {"pair": "Ru–Ru", "distance_Å": 6.35, "neighbours": 2, "spins": "opposed", "J_meV": 1.7}, {"pair": "Ru–Ru", "distance_Å": 7.08, "neighbours": 4, "spins": "parallel", "J_meV": 2.7}, {"pair": "Ru–Ru", "distance_Å": 7.08, "neighbours": 4, "spins": "parallel", "J_meV": 1.6}]}, "structure": {"cell": {"a": 6.344, "b": 6.348, "c": 3.137}, "sites": [["Ru", "2a", 0, 0, 0], ["Ir", "2c", 0.5, 0, 0.5], ["O", "4g", 0.307, 0, 0], ["O", "4j", 0, 0.1919, 0.5]], "relaxed_in": "r²SCAN", "starting_structure": "a calculated one from the Open Quantum Materials Database"}, "ground_state": {"method": "r²SCAN", "program": "dft", "energy_above_hull_meV_per_atom": 0, "magnetic_order": "antiferromagnetic"}, "notes_on_the_results": {"notes": ["An oxide or a halide without a gap is often a false metal, whose couplings can be far from the real crystal's.", "In this calculation it is a metal. The spins of Ru are given the atoms' own moments, by Hirshfeld's partitioning, since the DFT code's figure for the moment that turns with each is much smaller, or of the other sign. The magnons depend on that choice, and are rough.", "All of one atom's couplings add up to: Ru +52.1 meV. In such a sum each counts as positive where it favours this order. The model fades them out between 12 and 24 Å, and each sum is of the faded ones, though the chief couplings are given whole. In the model, parallel spins lie 9.4 meV per spin above this order, with the structure held.", "Cooled in UppASD, the model ends in a spiral or canted state, 1.7 meV per spin below this order. That gain is 6.1% of the cooled state's energy. In that state the Ru–Ru pairs at 5.47 Å that are opposed in this order have a mean cosine of −0.47, and the Ru–Ru pairs at 7.08 Å that are parallel in this order have a mean cosine of +0.50.", "In a classical Monte Carlo (UppASD) the cooled state orders at 123 K, against 214 K in mean field. Since that state isn't the collinear order that was calculated, neither of its temperatures is given as a value. Couplings from small turns may not hold so far from the calculated order, so they suggest only that turning some spins would lower it. Moments this small change their size as they turn, which the model leaves out, so the temperatures may be wrong by a factor of two or more.", "The response is on a k-mesh of 756 points, with a smearing of 0.1 eV.", "A metal's distant couplings converge slowly. In our test on 142 metals of up to 16 atoms, by the force theorem, a k-mesh 1.5 times as fine, with the couplings faded out by 36 Å, changed the mean-field temperature by a median 1%. It changed those stiffnesses and magnon speeds that we would give as values by a median 3%, and one in ten by over 14%, and it reversed the order's stability against small turns in 9 of the metals.", "The remaining notes are on the crystal's structure and ground state.", "The crystal's relaxation began in space group P2/m with 6 atoms in the primitive cell, and ended within 0.03 Å of the higher symmetry of space group Cmmm."]}, "run_times": {"this_property": ["r²SCAN single point (12 atoms, 120 k-points, spin-polarised, light settings): 16 s on 4 vCPUs (Intel Xeon).", "r²SCAN single point with exchange couplings (12 atoms, 756 k-points, spin-polarised): 16 min on 8 vCPUs (Intel Xeon).", "UppASD, classical Heisenberg Monte Carlo temperature scan with the model's ground state (2 spins and 918 couplings per cell, supercells of some thousands of spins): 17 min on 2 vCPUs (AMD EPYC).", "Together these used 2.7 vCPU-hours."]}}